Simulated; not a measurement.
{"formula": "Ba3VBS7", "space_group": "Pnma", "property": "spin–orbit splittings at the band edges", "method": {"name": "r²SCAN with spin–orbit coupling", "program": "dft", "known_error": "In our tests on 11 semiconductors with no atom heavier than tellurium, r²SCAN's split-off energies were typically 5% under the measured ones (in Carrier and Wei, arXiv:cond-mat/0403409), while its gaps are usually too narrow, and its spin splittings have had only one test against measurement (Sakano et al., arXiv:1205.3005)."}, "notes": ["The bands, and so the gap, were made self-consistent with spin–orbit coupling, with no atom moved.", "The crystal has an inversion, which with time reversal keeps every level twofold, so no band's spins are split.", "Coordinates of k are in the reciprocal axes of the conventional cell.", "The remaining notes are on the crystal's structure and ground state.", "The gap in r²SCAN+rVV10 is typically 20 to 30% too narrow, by our tests."], "values": {"r²SCAN_gap_without_the_coupling_eV": 1.47, "r²SCAN_gap_with_the_coupling_eV": 1.47, "valence_top_at": "near k = (0.17, 0, 0)", "conduction_bottom_at": "zone-boundary point k = (0.5, 0, 0.5)", "valence_spin_splitting_meV": 0, "valence_spin_splitting_coefficient_α_eV_Å": 0, "conduction_spin_splitting_meV": 0, "conduction_spin_splitting_coefficient_α_eV_Å": 0}, "structure": {"cell": {"a": 8.863, "b": 6.599, "c": 21.167}, "sites": [["Ba", "4c", 0.0075, 0.25, 0.1037], ["Ba", "4c", 0.412, 0.25, 0.7751], ["Ba", "4c", 0.4911, 0.25, 0.0774], ["V", "4c", 0.2373, 0.25, 0.9424], ["B", "4c", 0.2621, 0.25, 0.2258], ["S", "4c", 0.0953, 0.25, 0.8604], ["S", "4c", 0.2076, 0.25, 0.3091], ["S", "4c", 0.4744, 0.25, 0.9197], ["S", "8d", 0.2038, 0.5084, 1.0005], ["S", "8d", 0.2189, 0.5159, 0.6815]], "relaxed_in": "r²SCAN+rVV10", "starting_structure": "a guess, made by putting other elements into another crystal's structure, and relaxing or resizing it with learned potentials"}, "ground_state": {"method": "r²SCAN+rVV10", "program": "dft", "energy_above_hull_meV_per_atom": 0, "magnetic_order": "none"}, "notes_on_the_results": {"notes": ["Without the coupling, neither edge is a threefold level that lies clear of the other bands, so no split-off energy is given."]}, "run_times": {"this_property": ["r²SCAN single point (48 atoms, 8 k-points): 32 s on 4 vCPUs (AMD EPYC).", "r²SCAN single point (48 atoms, 40 k-points): 21 s on 16 vCPUs (AMD EPYC).", "r²SCAN single point with band energies, 2 runs (48 atoms, 8 k-points): 25 s (bands at 22 k-points) and 35 s (bands at 34 k-points) on 16 vCPUs (AMD EPYC).", "r²SCAN+SOC single point with band energies (48 atoms, 8 k-points, with a search for the band edges over many further k-points): 65 s on 16 vCPUs (AMD EPYC).", "Together these used 41 vCPU-minutes."]}}